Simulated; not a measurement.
{"subject": "A step of wet etching: the Sn–O bond of Sn(CH₃)(OH)₂–OSn(OH)₂CH₃, attacked in water by two HF, with 3 further water molecules", "context": "The cluster is a free molecule that stands for one site of a tin-oxo resist, with no lattice to hold it. A metal starts with at most four neighbours here, fewer than it has in many solids, and so may react far more easily than its film. Its levels include its uptake of water, which is taken to be fast, so they aren't like for like with a nonmetal's. It can take up only the case's own few waters, which it shares with any second metal, so it may still have too few. The etchant is met in concentrated HF. Clusters and etchants are crossed systematically, so this needn't be a workable etch, and one step's rate isn't a film's etch rate.", "cluster_smiles": "[CH3][Sn]([OH])([OH])[O:2][Sn:1]([CH3])([OH])[OH]", "etchant_smiles": "[FH:3].F", "numbered_atoms": "1 is the centre, 2 leaves it, and 3 or an atom like it attacks. Protons on N, O, S and halogens are free to move, so the names are of the starting forms.", "total_charge": 0, "method": {"search": "A learned potential (OrbMol-v2), with a correction for the solvent that we fitted to DFT, searched at random for the complexes, intermediates and saddles, with protons passing directly or by way of the other molecules. It kept only paths on which the named etchant breaks the named bond, though a water may bind the centre too, and which leave the cluster's other bonds whole. So an attack by another of the molecules, on another bond or on a capping group may be faster. It also left out structures with a further bridge to a metal, which can be much lower. Most of that search ran on a quicker network that we taught to copy the potential, which then refined the lowest. A second search tried more of the waters on each metal, and other ways of sharing them and their protons, at the minima and saddles of the likelier paths, and a third did so again at those that then seemed to decide the barrier. DFT converged those that seemed clearly lower, and ωB97M-V chose among them. B3LYP-D4 binds each of a metal's ligands about 10 kJ/mol more weakly than ωB97M-V. That, and its liking for H₃O⁺, were then allowed for in choosing those forms, the paths and the side wells. All structures are closed shells, so no path by way of radicals, or of the solid's own electrons and holes, was searched.", "structures_and_vibrations": "B3LYP-D4 in PySCF, in a C-PCM continuum of water with SMD's radii (but at least 2 Å for metals), then converged the lowest candidates, followed each saddle downhill to both its ends by relaxations in short steps, and gave the vibrations, by differences of its forces. Its basis is def2-SVP on H to F, and def2-TZVP on heavier atoms without the main groups' f functions, with diffuse functions on N, chalcogens and halogens. Every structure, vibration and energy here is from DFT or beyond. ", "energies": "Final energies are single points by PySCF, in the def2-TZVPD basis with density fitting, in SMD's continuum of water at 25 °C, with SMD18's radii for Br and I and at least 2 Å for each metal. Elements past Kr have def2's scalar-relativistic core potentials, and there is no other relativity, no spin–orbit coupling and no counterpoise correction. The second continuum is C-PCM, with 1.2 times the van der Waals radii (1.32 Å for H, and at least 2.4 Å for metals) and no surface tensions. The values in a vacuum are on the same structures. There most ions with two or more negative charges don't bind their last electrons, which only the basis holds in. CCSD(T) is a composite estimate of its basis limit in a vacuum, with ωB97M-V's solvation energy added: Hartree–Fock in quadruple zeta, MP2's correlation extrapolated from triple and quadruple zeta (both by PySCF), and Psi4's DLPNO-CCSD(T) less its local MP2 in triple zeta, with its normal cut-offs, but for a tight one on pairs and looser ones on triples. The bases are jun-cc-pV(n+d)Z for H, B to F and Al to Cl, cc-pwCVnZ for the d block, and aug-cc-pwCVnZ less its highest diffuse shell for the heavier p block, with core potentials from Cu on. The d block's outer cores and the heavier p block's d shells are correlated, and other cores are frozen. On 14 small reactions of ours, the local approximation was 0.014 eV (0.6% of their mean size) from canonical CCSD(T) on average, and at most 0.04 eV (3%), and bound every complex a little too weakly.", "charges_and_bond_orders": "Charges, Wiberg's bond orders (both in intrinsic atomic orbitals) and frontier levels are ωB97M-V's in SMD. Atoms are numbered by their lines in that point's own structure, and angles are in degrees.", "free_energies": "A free energy adds to each method's energy the zero-point and thermal terms of a rigid rotor and harmonic oscillator, with Grimme's free-rotor entropy for soft modes, at 1 mol/L. Each state is the lowest arrangement that was found for it, with no symmetry number or entropy of conformers, so values are for one bond. Changes of conformer and of hydrogen bonds, the moves of protons away from an intermediate's centre or within the reactants' and products' complexes, and a metal's uptake of water are all taken to be fast.", "barriers_and_rates": "The barrier is the largest rise in free energy along the path, from the separate reactants, their complex, or any intermediate that is reached before that rise's top. B3LYP-D4, with estimated thermal terms, judges which minima off the path are so reached. But where such a minimum seemed deep enough to raise the barrier, and its way in lay within about 30 kJ/mol of that top, ωB97M-V at 25 °C settles it for all methods. Every method's barrier is along the path that is lowest by ωB97M-V, which needn't be its own lowest. Rates are Eyring's, with no tunnelling or recrossing. The continuum is that of pure water at 25 °C at every temperature, which is a rough stand-in for a hot or concentrated bath, and its own entropy is counted in the energy. Bringing molecules together costs a gas's entropy here, so a barrier from the separate reactants probably grows too fast with temperature, by roughly 15 kJ/mol in 100 K, and these rates give no reliable activation energy."}, "known_errors": "These calculations missed their check against measurements, in every method. On 31 measured rates of molecules in water, ωB97M-V's barriers are 13 kJ/mol (17%) off on average, which is over a hundredfold in rate. It orders 49 of 53 clearly different pairs of molecules' rates rightly, but its differences are about as far off as the measured ones are large. Against 19 etch rates of Si, Ge and their compounds, each taken as one site's barrier, it's 27 kJ/mol (30%) off, and orders only 16 of 21 clear pairs rightly, so it doesn't predict selectivities. Its 22 activation energies are 30 kJ/mol (51%) too low on average. No molecule tested an oxidation, fluoride's attack on Si, or any bond of Si or Ge but Si–O, and nothing tested HfO₂, ZrO₂, a low-k film or any III–V compound but AlN. For metals, ωB97M-V's barriers are 15 kJ/mol (29%) too low on average for eight exchanges on dissolved Al and Ga. Against nine etch rates of metals' oxides they are 44 (54%) too low, and order only 8 of 14 clear pairs rightly. In our own tests, three new searches in place of the one, with an earlier and less thorough way of following them up, moved 102 barriers by 4 kJ/mol (6%) on average, 13 of them by over 10, and by at most 26. Converging and vibrating the structures again in a triple-zeta basis on every atom moved 21 smaller cases' barriers by 1.2 kJ/mol (1.4%) on average, and by at most 4. The forces leave out the grid's response. Adding it, on a finer grid, moved 34 structures' free energies by 0.3 kJ/mol on average (0.4% of a typical barrier), and by at most 3.", "separate_reactants": {"about": "The zero of every level is the cluster alone at 1 mol/L, and the etchant together with its waters at 1 mol/L, each in the continuum. That leaves out the coming together of HF and HF from a dilute bath, whose free energy is +4 kJ/mol by ωB97M-V at 1 mol/L, from three waters round each. Its metal has taken up no more water there, so the other levels include any that it then binds.", "cluster": {"centre": "Sn6", "centre's_charge": 1.85, "centre's_neighbours": [{"atoms": "Sn6–O5", "group": "O(Sn), which leaves", "length_ang": 2.002, "bond_order": 0.67, "charge": -1.05, "hydrogen_bonds_accepted": 0}, {"atoms": "Sn6–C7", "group": "CH₃", "length_ang": 2.119, "bond_order": 0.88, "charge": -0.85, "angle_from_the_leaving_atom": 118}, {"atoms": "Sn6–O8", "group": "OH", "length_ang": 2.014, "bond_order": 0.66, "charge": -0.97, "hydrogen_bonds_accepted": 0, "angle_from_the_leaving_atom": 102}, {"atoms": "Sn6–O9", "group": "OH", "length_ang": 2.014, "bond_order": 0.66, "charge": -0.97, "hydrogen_bonds_accepted": 0, "angle_from_the_leaving_atom": 102}], "highest_filled_eV": -10.614, "lowest_empty_eV": 0.125}, "etchant_with_its_waters": {"molecules": "2 HF + 3 H₂O", "highest_filled_eV": -11.835}}, "mechanism": "binding first: the metal takes a new group, beside its waters or in place of one, and the bond breaks afterwards", "lowest_path_found": [{"point": "the reactants' complex", "molecules": "Sn₂C₂H₁₆O₇²⁺ + 2 F⁻ + H₂O", "free_energy_at_25_C_kJ_per_mol": {"ωB97M-V": -27.4, "PBE0-D3(BJ)": -19.5, "r²SCAN-D4": -37.3, "LC-ωPBE-D3(BJ)": -26.0, "ωB97M-V in C-PCM": -23.6}, "energy_without_thermal_terms_by_ωB97M-V_kJ_per_mol": -111.8, "centre": "Sn6", "centre's_charge": 1.84, "centre's_neighbours": [{"atoms": "Sn6–O5", "group": "O(Sn), which leaves", "length_ang": 1.991, "bond_order": 0.67, "charge": -1.0, "hydrogen_bonds_accepted": 1}, {"atoms": "Sn6–C7", "group": "CH₃", "length_ang": 2.116, "bond_order": 0.88, "charge": -0.84, "angle_from_the_leaving_atom": 125}, {"atoms": "Sn6–O8", "group": "OH", "length_ang": 2.022, "bond_order": 0.62, "charge": -0.9, "hydrogen_bonds_accepted": 1, "angle_from_the_leaving_atom": 106}, {"atoms": "Sn6–O9", "group": "OH₂", "length_ang": 2.249, "bond_order": 0.34, "charge": -0.76, "hydrogen_bonds_accepted": 0, "angle_from_the_leaving_atom": 88}, {"atoms": "Sn6–O14", "group": "OH₂", "length_ang": 2.237, "bond_order": 0.33, "charge": -0.74, "hydrogen_bonds_accepted": 0, "angle_from_the_leaving_atom": 89}]}, {"point": "saddle 1", "what": "Between the two ends of its descents, Sn6–F10 forms and H27 moves from F10 to F11.", "unstable_mode_per_cm": "41i", "that_mode_mostly_changes": ["Sn6–F10"], "free_energy_at_25_C_kJ_per_mol": {"ωB97M-V": -23.5, "PBE0-D3(BJ)": -6.0, "r²SCAN-D4": -24.5, "LC-ωPBE-D3(BJ)": -14.9, "ωB97M-V in C-PCM": -23.3}, "energy_without_thermal_terms_by_ωB97M-V_kJ_per_mol": -92.6, "centre": "Sn6", "centre's_charge": 1.84, "centre's_neighbours": [{"atoms": "Sn6–O5", "group": "OH(Sn), which leaves", "length_ang": 2.132, "bond_order": 0.44, "charge": -0.87, "hydrogen_bonds_accepted": 0}, {"atoms": "Sn6–C7", "group": "CH₃", "length_ang": 2.12, "bond_order": 0.86, "charge": -0.84, "angle_from_the_leaving_atom": 103}, {"atoms": "Sn6–O8", "group": "OH", "length_ang": 2.023, "bond_order": 0.61, "charge": -0.9, "hydrogen_bonds_accepted": 1, "angle_from_the_leaving_atom": 86}, {"atoms": "Sn6–O9", "group": "OH", "length_ang": 2.011, "bond_order": 0.63, "charge": -0.9, "hydrogen_bonds_accepted": 1, "angle_from_the_leaving_atom": 93}, {"atoms": "Sn6–F10", "group": "FH", "length_ang": 2.74, "bond_order": 0.09, "charge": -0.6, "hydrogen_bonds_accepted": 0, "angle_from_the_leaving_atom": 81}, {"atoms": "Sn6–O12", "group": "OH₂", "length_ang": 2.398, "bond_order": 0.23, "charge": -0.72, "hydrogen_bonds_accepted": 0, "angle_from_the_leaving_atom": 170}], "other_changing_bonds": [{"atoms": "F10–H27", "length_ang": 1.094, "bond_order": 0.46}, {"atoms": "F11–H27", "length_ang": 1.197, "bond_order": 0.36}]}, {"point": "intermediate 1", "what": "an intermediate with the bond whole, and a new group other than water on the metal", "molecules": "Sn₂C₂H₁₈O₈F⁺ + F⁻", "free_energy_at_25_C_kJ_per_mol": {"ωB97M-V": -62.6, "PBE0-D3(BJ)": -43.3, "r²SCAN-D4": -74.7, "LC-ωPBE-D3(BJ)": -59.7, "ωB97M-V in C-PCM": -77.0}, "energy_without_thermal_terms_by_ωB97M-V_kJ_per_mol": -133.7, "centre": "Sn6", "centre's_charge": 1.88, "centre's_neighbours": [{"atoms": "Sn6–O5", "group": "OH(Sn), which leaves", "length_ang": 2.15, "bond_order": 0.39, "charge": -0.83, "hydrogen_bonds_accepted": 0}, {"atoms": "Sn6–C7", "group": "CH₃", "length_ang": 2.142, "bond_order": 0.8, "charge": -0.88, "angle_from_the_leaving_atom": 171}, {"atoms": "Sn6–O8", "group": "OH", "length_ang": 2.093, "bond_order": 0.49, "charge": -0.89, "hydrogen_bonds_accepted": 1, "angle_from_the_leaving_atom": 83}, {"atoms": "Sn6–O9", "group": "OH", "length_ang": 2.105, "bond_order": 0.47, "charge": -0.89, "hydrogen_bonds_accepted": 1, "angle_from_the_leaving_atom": 85}, {"atoms": "Sn6–F10", "group": "F", "length_ang": 2.061, "bond_order": 0.42, "charge": -0.71, "hydrogen_bonds_accepted": 0, "angle_from_the_leaving_atom": 78}, {"atoms": "Sn6–O14", "group": "OH₂", "length_ang": 2.26, "bond_order": 0.31, "charge": -0.75, "hydrogen_bonds_accepted": 0, "angle_from_the_leaving_atom": 78}]}, {"point": "saddle 2", "what": "Between the two ends of its descents, Sn6–F10 forms and H26 moves from F10 to O4.", "unstable_mode_per_cm": "79i", "that_mode_mostly_changes": ["Sn6–F10", "O4–H26"], "free_energy_at_25_C_kJ_per_mol": {"ωB97M-V": -49.2, "PBE0-D3(BJ)": -28.8, "r²SCAN-D4": -57.5, "LC-ωPBE-D3(BJ)": -41.6, "ωB97M-V in C-PCM": -65.7}, "energy_without_thermal_terms_by_ωB97M-V_kJ_per_mol": -122.5, "centre": "Sn6", "centre's_charge": 1.88, "centre's_neighbours": [{"atoms": "Sn6–O5", "group": "OH(Sn), which leaves", "length_ang": 2.175, "bond_order": 0.38, "charge": -0.87, "hydrogen_bonds_accepted": 0}, {"atoms": "Sn6–C7", "group": "CH₃", "length_ang": 2.127, "bond_order": 0.84, "charge": -0.85, "angle_from_the_leaving_atom": 97}, {"atoms": "Sn6–O8", "group": "OH", "length_ang": 2.032, "bond_order": 0.58, "charge": -0.87, "hydrogen_bonds_accepted": 1, "angle_from_the_leaving_atom": 87}, {"atoms": "Sn6–F10", "group": "FH", "length_ang": 2.765, "bond_order": 0.09, "charge": -0.61, "hydrogen_bonds_accepted": 0, "angle_from_the_leaving_atom": 74}, {"atoms": "Sn6–F11", "group": "F", "length_ang": 2.08, "bond_order": 0.41, "charge": -0.72, "hydrogen_bonds_accepted": 0, "angle_from_the_leaving_atom": 169}, {"atoms": "Sn6–O13", "group": "OH", "length_ang": 2.05, "bond_order": 0.56, "charge": -0.91, "hydrogen_bonds_accepted": 1, "angle_from_the_leaving_atom": 84}], "other_changing_bonds": [{"atoms": "O4–H26", "length_ang": 1.269, "bond_order": 0.37}, {"atoms": "F10–H26", "length_ang": 1.094, "bond_order": 0.45}]}, {"point": "intermediate 2", "what": "an intermediate with the bond whole, and a new group other than water on the metal", "molecules": "Sn₂C₂H₁₆O₇F₂ + H₂O", "free_energy_at_25_C_kJ_per_mol": {"ωB97M-V": -88.8, "PBE0-D3(BJ)": -64.7, "r²SCAN-D4": -96.7, "LC-ωPBE-D3(BJ)": -81.9, "ωB97M-V in C-PCM": -105.4}, "energy_without_thermal_terms_by_ωB97M-V_kJ_per_mol": -164.1, "centre": "Sn6", "centre's_charge": 1.91, "centre's_neighbours": [{"atoms": "Sn6–O5", "group": "OH(Sn), which leaves", "length_ang": 2.128, "bond_order": 0.42, "charge": -0.83, "hydrogen_bonds_accepted": 0}, {"atoms": "Sn6–C7", "group": "CH₃", "length_ang": 2.139, "bond_order": 0.81, "charge": -0.88, "angle_from_the_leaving_atom": 173}, {"atoms": "Sn6–F10", "group": "F", "length_ang": 2.068, "bond_order": 0.4, "charge": -0.66, "hydrogen_bonds_accepted": 1, "angle_from_the_leaving_atom": 84}, {"atoms": "Sn6–F11", "group": "F", "length_ang": 2.06, "bond_order": 0.42, "charge": -0.71, "hydrogen_bonds_accepted": 0, "angle_from_the_leaving_atom": 79}, {"atoms": "Sn6–O12", "group": "OH₂", "length_ang": 2.247, "bond_order": 0.31, "charge": -0.75, "hydrogen_bonds_accepted": 0, "angle_from_the_leaving_atom": 81}, {"atoms": "Sn6–O14", "group": "OH", "length_ang": 2.088, "bond_order": 0.49, "charge": -0.89, "hydrogen_bonds_accepted": 1, "angle_from_the_leaving_atom": 84}]}, {"point": "saddle 3", "what": "Between the two ends of its descents, Sn6–O5 breaks.", "unstable_mode_per_cm": "92i", "that_mode_mostly_changes": ["O5–Sn6"], "free_energy_at_25_C_kJ_per_mol": {"ωB97M-V": -52.8, "PBE0-D3(BJ)": -35.1, "r²SCAN-D4": -59.7, "LC-ωPBE-D3(BJ)": -44.4, "ωB97M-V in C-PCM": -61.5}, "energy_without_thermal_terms_by_ωB97M-V_kJ_per_mol": -134.0, "centre": "Sn6", "centre's_charge": 1.93, "centre's_neighbours": [{"atoms": "Sn6–O5", "group": "OH(Sn), which leaves", "length_ang": 3.029, "bond_order": 0.08, "charge": -0.9, "hydrogen_bonds_accepted": 0}, {"atoms": "Sn6–C7", "group": "CH₃", "length_ang": 2.126, "bond_order": 0.84, "charge": -0.88, "angle_from_the_leaving_atom": 174}, {"atoms": "Sn6–O8", "group": "OH₂", "length_ang": 2.137, "bond_order": 0.42, "charge": -0.73, "hydrogen_bonds_accepted": 0, "angle_from_the_leaving_atom": 70}, {"atoms": "Sn6–O9", "group": "OH", "length_ang": 2.029, "bond_order": 0.61, "charge": -0.89, "hydrogen_bonds_accepted": 1, "angle_from_the_leaving_atom": 68}, {"atoms": "Sn6–F10", "group": "F", "length_ang": 2.057, "bond_order": 0.41, "charge": -0.65, "hydrogen_bonds_accepted": 1, "angle_from_the_leaving_atom": 83}, {"atoms": "Sn6–F11", "group": "F", "length_ang": 2.026, "bond_order": 0.46, "charge": -0.69, "hydrogen_bonds_accepted": 0, "angle_from_the_leaving_atom": 73}], "other_imaginary_modes_counted_as_real_per_cm": ["36i"]}, {"point": "the products' complex", "molecules": "SnCH₈O₃F₂ + SnCH₈O₄ + H₂O", "free_energy_at_25_C_kJ_per_mol": {"ωB97M-V": -62.9, "PBE0-D3(BJ)": -44.2, "r²SCAN-D4": -68.8, "LC-ωPBE-D3(BJ)": -55.9, "ωB97M-V in C-PCM": -70.9}, "energy_without_thermal_terms_by_ωB97M-V_kJ_per_mol": -138.3, "centre": "Sn6", "centre's_charge": 1.91, "centre's_neighbours": [{"atoms": "Sn6–O5", "group": "OH(Sn), which leaves", "length_ang": 4.044, "bond_order": 0, "charge": -0.88, "hydrogen_bonds_accepted": 1}, {"atoms": "Sn6–C7", "group": "CH₃", "length_ang": 2.129, "bond_order": 0.83, "charge": -0.87}, {"atoms": "Sn6–O8", "group": "OH₂", "length_ang": 2.17, "bond_order": 0.38, "charge": -0.75, "hydrogen_bonds_accepted": 0}, {"atoms": "Sn6–O9", "group": "OH", "length_ang": 2.033, "bond_order": 0.58, "charge": -0.88, "hydrogen_bonds_accepted": 1}, {"atoms": "Sn6–F10", "group": "F", "length_ang": 2.077, "bond_order": 0.39, "charge": -0.67, "hydrogen_bonds_accepted": 1}, {"atoms": "Sn6–F11", "group": "F", "length_ang": 2.057, "bond_order": 0.42, "charge": -0.71, "hydrogen_bonds_accepted": 0}, {"atoms": "Sn6–O14", "group": "OH₂", "length_ang": 2.348, "bond_order": 0.25, "charge": -0.71, "hydrogen_bonds_accepted": 0}]}], "barrier": {"at_25_C_kJ_per_mol": {"ωB97M-V": 36.0, "PBE0-D3(BJ)": 29.6, "r²SCAN-D4": 37.1, "LC-ωPBE-D3(BJ)": 37.5, "ωB97M-V in C-PCM": 43.8}, "range_over_the_methods_kJ_per_mol": 14.2, "that_range_as_percent_of_ωB97M-V's_barrier": 39, "by_ωB97M-V_it_runs": "from intermediate 2 to saddle 3", "its_parts_by_ωB97M-V_kJ_per_mol": {"energy_in_a_vacuum": -32.4, "the_continuum": 62.4, "zero_point_energy": 3.6, "thermal_enthalpy": -2.8, "minus_T_times_entropy": 5.2}, "the_same_rise_by_the_structures'_B3LYP-D4_kJ_per_mol": 32.3}, "rates": [{"celsius": 25, "barrier_by_ωB97M-V_kJ_per_mol": 36.0, "log10_of_the_rate_per_second_with_1_mol_per_L_of_etchant_with_its_parts_together": {"ωB97M-V": 6.5, "PBE0-D3(BJ)": 7.6, "r²SCAN-D4": 6.3, "LC-ωPBE-D3(BJ)": 6.2, "ωB97M-V in C-PCM": 5.1}}, {"celsius": 80, "barrier_by_ωB97M-V_kJ_per_mol": 37.2, "log10_of_the_rate_per_second_with_1_mol_per_L_of_etchant_with_its_parts_together": {"ωB97M-V": 7.4, "PBE0-D3(BJ)": 8.3, "r²SCAN-D4": 7.2, "LC-ωPBE-D3(BJ)": 7.1, "ωB97M-V in C-PCM": 6.2}}], "another_path": {"mechanism": "binding first: the metal takes a new group, beside its waters or in place of one, and the bond breaks afterwards", "points": ["the reactants' complex", {"point": "saddle 4", "what": "Between the two ends of its descents, Sn6–F10 forms and H27 moves from F10 to F11.", "unstable_mode_per_cm": "56i", "that_mode_mostly_changes": ["Sn6–F10"], "free_energy_at_25_C_kJ_per_mol": {"ωB97M-V": -10.7, "PBE0-D3(BJ)": -6.4, "r²SCAN-D4": -15.7, "LC-ωPBE-D3(BJ)": -9.2, "ωB97M-V in C-PCM": -8.8}, "energy_without_thermal_terms_by_ωB97M-V_kJ_per_mol": -79.1, "centre": "Sn6", "centre's_charge": 1.86, "centre's_neighbours": [{"atoms": "Sn6–O5", "group": "O(Sn), which leaves", "length_ang": 1.992, "bond_order": 0.65, "charge": -1.0, "hydrogen_bonds_accepted": 1}, {"atoms": "Sn6–C7", "group": "CH₃", "length_ang": 2.121, "bond_order": 0.87, "charge": -0.84, "angle_from_the_leaving_atom": 113}, {"atoms": "Sn6–O8", "group": "OH", "length_ang": 2.025, "bond_order": 0.62, "charge": -0.9, "hydrogen_bonds_accepted": 1, "angle_from_the_leaving_atom": 100}, {"atoms": "Sn6–O9", "group": "OH", "length_ang": 2.008, "bond_order": 0.65, "charge": -0.9, "hydrogen_bonds_accepted": 1, "angle_from_the_leaving_atom": 105}, {"atoms": "Sn6–F10", "group": "FH", "length_ang": 3.249, "bond_order": 0.03, "charge": -0.6, "hydrogen_bonds_accepted": 1, "angle_from_the_leaving_atom": 75}], "other_changing_bonds": [{"atoms": "F10–H27", "length_ang": 1.071, "bond_order": 0.48}, {"atoms": "F11–H27", "length_ang": 1.231, "bond_order": 0.33}]}, {"point": "intermediate 3", "what": "an intermediate with the bond whole, and a new group other than water on the metal", "molecules": "Sn₂C₂H₁₄O₆F⁺ + F⁻ + 2 H₂O", "free_energy_at_25_C_kJ_per_mol": {"ωB97M-V": -58.3, "PBE0-D3(BJ)": -49.4, "r²SCAN-D4": -66.4, "LC-ωPBE-D3(BJ)": -55.0, "ωB97M-V in C-PCM": -67.4}, "energy_without_thermal_terms_by_ωB97M-V_kJ_per_mol": -138.2, "centre": "Sn6", "centre's_charge": 1.87, "centre's_neighbours": [{"atoms": "Sn6–O5", "group": "O(Sn), which leaves", "length_ang": 1.989, "bond_order": 0.68, "charge": -1.03, "hydrogen_bonds_accepted": 0}, {"atoms": "Sn6–C7", "group": "CH₃", "length_ang": 2.122, "bond_order": 0.85, "charge": -0.86, "angle_from_the_leaving_atom": 122}, {"atoms": "Sn6–O8", "group": "OH", "length_ang": 2.027, "bond_order": 0.61, "charge": -0.89, "hydrogen_bonds_accepted": 1, "angle_from_the_leaving_atom": 115}, {"atoms": "Sn6–F11", "group": "F", "length_ang": 2.088, "bond_order": 0.39, "charge": -0.67, "hydrogen_bonds_accepted": 1, "angle_from_the_leaving_atom": 89}, {"atoms": "Sn6–O12", "group": "OH₂", "length_ang": 2.252, "bond_order": 0.32, "charge": -0.76, "hydrogen_bonds_accepted": 0, "angle_from_the_leaving_atom": 89}]}, {"point": "saddle 5", "what": "Between the two ends of its descents, Sn6–F10 forms.", "unstable_mode_per_cm": "60i", "that_mode_mostly_changes": ["Sn6–F10"], "free_energy_at_25_C_kJ_per_mol": {"ωB97M-V": -38.2, "PBE0-D3(BJ)": -26.2, "r²SCAN-D4": -46.4, "LC-ωPBE-D3(BJ)": -34.3, "ωB97M-V in C-PCM": -47.2}, "energy_without_thermal_terms_by_ωB97M-V_kJ_per_mol": -118.4, "centre": "Sn6", "centre's_charge": 1.86, "centre's_neighbours": [{"atoms": "Sn6–O5", "group": "O(Sn), which leaves", "length_ang": 1.985, "bond_order": 0.68, "charge": -1.02, "hydrogen_bonds_accepted": 0}, {"atoms": "Sn6–C7", "group": "CH₃", "length_ang": 2.126, "bond_order": 0.84, "charge": -0.85, "angle_from_the_leaving_atom": 144}, {"atoms": "Sn6–O8", "group": "OH", "length_ang": 2.044, "bond_order": 0.57, "charge": -0.91, "hydrogen_bonds_accepted": 1, "angle_from_the_leaving_atom": 103}, {"atoms": "Sn6–F10", "group": "F", "length_ang": 2.974, "bond_order": 0.07, "charge": -0.67, "hydrogen_bonds_accepted": 2, "angle_from_the_leaving_atom": 74}, {"atoms": "Sn6–F11", "group": "F", "length_ang": 2.068, "bond_order": 0.41, "charge": -0.72, "hydrogen_bonds_accepted": 0, "angle_from_the_leaving_atom": 87}, {"atoms": "Sn6–O12", "group": "OH₂", "length_ang": 2.294, "bond_order": 0.29, "charge": -0.75, "hydrogen_bonds_accepted": 0, "angle_from_the_leaving_atom": 92}], "other_imaginary_modes_counted_as_real_per_cm": ["31i"]}, {"point": "intermediate 4", "what": "an intermediate with the bond whole, and a new group other than water on the metal", "molecules": "Sn₂C₂H₁₂O₅F₂ + 3 H₂O", "free_energy_at_25_C_kJ_per_mol": {"ωB97M-V": -73.0, "PBE0-D3(BJ)": -60.2, "r²SCAN-D4": -79.1, "LC-ωPBE-D3(BJ)": -65.7, "ωB97M-V in C-PCM": -84.5}, "energy_without_thermal_terms_by_ωB97M-V_kJ_per_mol": -154.6, "centre": "Sn6", "centre's_charge": 1.89, "centre's_neighbours": [{"atoms": "Sn6–O5", "group": "O(Sn), which leaves", "length_ang": 1.99, "bond_order": 0.67, "charge": -1.04, "hydrogen_bonds_accepted": 0}, {"atoms": "Sn6–C7", "group": "CH₃", "length_ang": 2.124, "bond_order": 0.85, "charge": -0.86, "angle_from_the_leaving_atom": 122}, {"atoms": "Sn6–O8", "group": "OH", "length_ang": 2.028, "bond_order": 0.6, "charge": -0.89, "hydrogen_bonds_accepted": 1, "angle_from_the_leaving_atom": 113}, {"atoms": "Sn6–F10", "group": "F", "length_ang": 2.116, "bond_order": 0.35, "charge": -0.67, "hydrogen_bonds_accepted": 1, "angle_from_the_leaving_atom": 88}, {"atoms": "Sn6–F11", "group": "F", "length_ang": 2.101, "bond_order": 0.37, "charge": -0.68, "hydrogen_bonds_accepted": 1, "angle_from_the_leaving_atom": 89}]}, {"point": "saddle 6", "what": "Between the two ends of its descents, H19 moves from O3 to O14, H30 moves from O14 to O13 and H32 moves from O13 to O5.", "unstable_mode_per_cm": "409i", "that_mode_mostly_changes": ["O14–H30", "O13–H30"], "free_energy_at_25_C_kJ_per_mol": {"ωB97M-V": -41.6, "PBE0-D3(BJ)": -32.9, "r²SCAN-D4": -56.2, "LC-ωPBE-D3(BJ)": -39.0, "ωB97M-V in C-PCM": -38.5}, "energy_without_thermal_terms_by_ωB97M-V_kJ_per_mol": -116.9, "centre": "Sn6", "centre's_charge": 1.88, "centre's_neighbours": [{"atoms": "Sn6–O5", "group": "O(Sn), which leaves", "length_ang": 2.016, "bond_order": 0.6, "charge": -0.98, "hydrogen_bonds_accepted": 1}, {"atoms": "Sn6–C7", "group": "CH₃", "length_ang": 2.122, "bond_order": 0.85, "charge": -0.86, "angle_from_the_leaving_atom": 117}, {"atoms": "Sn6–O8", "group": "OH", "length_ang": 2.004, "bond_order": 0.68, "charge": -0.93, "hydrogen_bonds_accepted": 0, "angle_from_the_leaving_atom": 115}, {"atoms": "Sn6–F10", "group": "F", "length_ang": 2.099, "bond_order": 0.37, "charge": -0.67, "hydrogen_bonds_accepted": 1, "angle_from_the_leaving_atom": 87}, {"atoms": "Sn6–F11", "group": "F", "length_ang": 2.139, "bond_order": 0.34, "charge": -0.65, "hydrogen_bonds_accepted": 2, "angle_from_the_leaving_atom": 88}], "other_changing_bonds": [{"atoms": "O5–H32", "length_ang": 1.447, "bond_order": 0.23}, {"atoms": "O13–H30", "length_ang": 1.137, "bond_order": 0.5}, {"atoms": "O13–H32", "length_ang": 1.057, "bond_order": 0.6}, {"atoms": "O14–H30", "length_ang": 1.303, "bond_order": 0.34}]}, "intermediate 2", "saddle 3", "the products' complex"], "barrier_at_25_C_kJ_per_mol": {"ωB97M-V": 36.0, "PBE0-D3(BJ)": 29.6, "r²SCAN-D4": 37.1, "LC-ωPBE-D3(BJ)": 37.5, "ωB97M-V in C-PCM": 46.0}}, "net_reaction": {"about": "That bond's reaction with the neutral reagent, between separate molecules in the continuum with no explicit water, each at 1 mol/L but for water, which is pure. Against eight measured equilibria, ωB97M-V's net reactions are 28 kJ/mol (109%) too favourable for the four in which HF replaces a borate's OH, and 6 (47%) off on average for the rest. Against the NBS tables (Wagman et al., J. Phys. Chem. Ref. Data 11, Suppl. 2, 1982), ωB97M-V in SMD hydrates a lone HF 14 kJ/mol (43%) too weakly, and a water 4 kJ/mol (16%) too strongly, which by itself makes the side with HF too high.", "smiles": "F + [CH3][Sn]([OH])([OH])[O][Sn]([CH3])([OH])[OH] >> [CH3][Sn]([OH])([OH])[F] + [CH3][Sn]([OH])([OH])[OH]", "free_energy_at_25_C_kJ_per_mol": {"ωB97M-V": -47.1, "PBE0-D3(BJ)": -45.8, "r²SCAN-D4": -46.9, "LC-ωPBE-D3(BJ)": -49.8, "CCSD(T)": -39.0, "ωB97M-V in C-PCM": -39.1}, "energy_without_thermal_terms_by_ωB97M-V_kJ_per_mol": -20.6}, "other_saddles_or_held_points": {"about": "These are the structures' own B3LYP-D4 energies, with no thermal terms, above the reactants' complex. None is on the paths above.", "list": [{"between": ["intermediate 3", "intermediate 1"], "is_a_saddle": true, "energy_kJ_per_mol": 15.1, "changing_bonds_ang": ["O–H 1.22", "F–H 1.36", "O–H 1.06", "O–H 1.20"]}]}, "starts_in_the_search": 8917, "series": ["Sn(OH)–OSn(OH)₂CH₃, with OH or CH₃ on the centre, in which what changes is the number of CH₃ groups on the centre", "Sn(CH₃)(OH)₂–OSn(OH)₂CH₃ with each etchant"], "structures_ang": {"the separate cluster": ["C 0.478 3.279 -1.339", "Sn 0.606 1.478 -0.224", "O 2.333 0.437 -0.178", "O 0.247 1.536 1.766", "O -0.559 -0.029 -0.794", "Sn -0.592 -1.748 0.231", "C -1.932 -3.265 -0.394", "O 1.352 -2.274 0.199", "O -0.909 -1.100 2.112", "H 0.717 3.039 -2.384", "H 1.204 3.986 -0.918", "H -0.548 3.657 -1.242", "H 3.039 0.895 0.306", "H -0.329 2.275 2.018", "H -1.854 -4.095 0.322", "H -2.945 -2.843 -0.394", "H -1.639 -3.589 -1.401", "H 1.882 -1.450 0.131", "H -0.551 -0.188 2.183"], "the reactants' complex": ["C -1.372 -0.319 -3.331", "Sn -0.789 0.479 -1.461", "O -0.469 2.420 -0.998", "O 1.449 0.357 -1.803", "O -0.496 -0.562 0.213", "Sn 0.754 0.042 1.640", "C 0.576 -0.439 3.694", "O 2.209 1.098 0.715", "O -0.389 1.977 1.714", "F -2.828 1.489 1.672", "F 2.299 -1.976 -1.348", "O -2.834 0.795 -0.669", "O -0.131 -3.089 -0.881", "O 2.125 -1.646 1.115", "H -0.462 -0.541 -3.902", "H -1.987 0.436 -3.838", "H -1.952 -1.230 -3.134", "H 0.352 2.754 -1.394", "H 1.874 0.791 -1.017", "H -0.383 -0.039 4.047", "H 0.615 -1.532 3.790", "H 1.418 0.032 4.217", "H 2.129 2.050 0.887", "H -0.319 2.380 0.810", "H 1.780 -0.604 -1.726", "H 0.774 -2.847 -1.178", "H -3.378 1.418 -1.178", "H -2.863 1.102 0.336", "H -1.399 1.786 1.792", "H -0.385 -2.282 -0.379", "H 1.853 -2.498 1.495", "H 2.227 -1.802 0.100"], "saddle 1": ["C 1.298 -3.028 -1.405", "Sn 1.529 -0.983 -0.895", "O 0.795 -2.458 2.433", "O 3.866 -1.321 -1.040", "O -0.531 -0.431 -0.595", "Sn -1.236 1.473 0.058", "C -3.320 1.346 -0.311", "O -0.131 2.255 -1.444", "O 0.099 1.563 1.560", "F -2.129 -0.054 2.151", "F -1.659 -2.082 1.200", "O -1.625 3.735 0.754", "O 2.033 -0.396 0.961", "O 1.826 0.504 -2.185", "H 1.750 -3.622 -0.601", "H 1.814 -3.204 -2.358", "H 0.225 -3.238 -1.494", "H 1.305 -1.737 1.999", "H 4.387 -0.539 -0.789", "H -3.561 0.295 -0.508", "H -3.851 1.717 0.574", "H -3.527 1.972 -1.189", "H 0.077 3.192 -1.304", "H -0.309 1.154 2.342", "H 1.421 0.328 1.236", "H -0.087 -2.398 2.010", "H -1.937 -1.049 1.738", "H -2.065 4.298 0.096", "H 1.157 1.211 -2.002", "H -0.977 -1.147 -0.077", "H -0.819 4.214 1.011", "H 4.183 -1.570 -1.925"], "intermediate 1": ["C 3.582 -1.147 -1.230", "Sn 1.707 -1.037 -0.217", "O 2.057 -2.323 1.331", "O 2.145 0.737 1.041", "O -0.234 -0.736 0.527", "Sn -1.621 0.840 0.989", "C -3.229 2.173 1.466", "O 0.005 1.602 2.064", "O -0.996 1.685 -0.834", "F -2.042 -0.536 2.464", "F -1.695 -2.028 -1.901", "O 0.946 0.412 -1.747", "O 0.626 -2.546 -1.408", "O -2.871 -0.510 -0.321", "H 3.404 -1.527 -2.245", "H 4.239 -1.828 -0.672", "H 4.016 -0.139 -1.270", "H 1.380 -2.293 2.023", "H 1.294 1.162 1.472", "H -3.398 2.154 2.552", "H -2.949 3.184 1.142", "H -4.135 1.845 0.936", "H -0.052 2.562 2.184", "H -0.786 2.624 -0.719", "H 1.633 1.019 -2.067", "H 2.621 1.449 0.583", "H -0.567 -1.541 0.955", "H 0.147 1.001 -1.405", "H -0.381 -2.316 -1.634", "H 1.066 -2.782 -2.241", "H -2.371 -1.124 -0.980", "H -3.544 -0.036 -0.836"], "saddle 2": ["C 1.645 1.626 -2.479", "Sn 1.366 1.207 -0.401", "O 2.936 2.246 0.389", "O -0.144 2.598 0.096", "O -0.191 -0.254 -0.671", "Sn -2.022 -0.853 0.339", "C -3.256 -0.891 -1.393", "O -1.412 0.271 1.919", "O 2.683 -0.685 -0.525", "F -2.341 1.820 -0.293", "F -3.542 -1.478 1.615", "O 1.118 0.482 1.688", "O -1.013 -2.602 0.694", "O 1.526 -2.186 1.339", "H 2.719 1.766 -2.664", "H 1.094 2.544 -2.725", "H 1.264 0.783 -3.071", "H 2.951 2.180 1.356", "H -0.271 -0.461 -1.616", "H -4.142 -0.274 -1.199", "H -3.543 -1.938 -1.560", "H -2.684 -0.499 -2.243", "H -1.764 -0.119 2.735", "H 2.369 -1.387 0.111", "H 3.613 -0.511 -0.303", "H -1.331 2.192 -0.096", "H 0.118 0.453 1.896", "H 1.386 -0.468 1.766", "H -0.078 2.946 1.000", "H 0.573 -2.426 1.129", "H 1.892 -2.897 1.884", "H -1.516 -3.184 1.284"], "intermediate 2": ["C 1.020 -2.834 -2.491", "Sn 0.295 -1.745 -0.800", "O 0.076 -3.282 0.539", "O -1.736 -1.450 -1.126", "O 0.067 -0.415 0.856", "Sn -0.931 1.380 1.414", "C -2.136 3.020 2.075", "O 2.468 -1.407 -0.087", "O 0.592 0.204 -1.901", "F 0.920 1.945 2.142", "F -1.197 0.247 3.114", "O -2.659 0.274 0.496", "O 3.013 1.035 0.778", "O -0.321 2.048 -0.467", "H 0.179 -3.001 -3.179", "H 1.420 -3.795 -2.141", "H 1.805 -2.248 -2.986", "H -0.515 -3.059 1.274", "H -1.003 2.587 -0.894", "H -1.607 3.536 2.887", "H -2.297 3.704 1.230", "H -3.096 2.626 2.436", "H 3.140 -1.629 -0.752", "H 0.227 1.011 -1.356", "H 1.526 0.389 -2.087", "H -1.936 -1.272 -2.058", "H -2.345 -0.412 -0.211", "H 2.673 -0.471 0.222", "H -3.317 0.848 0.072", "H 3.137 1.648 0.038", "H 2.240 1.394 1.281", "H 0.297 -0.875 1.680"], "saddle 3": ["C -3.166 1.741 -1.753", "Sn -1.906 0.715 -0.384", "O -1.997 -1.293 -0.030", "O -2.660 1.069 1.508", "O -0.133 1.299 0.362", "Sn 1.932 -0.893 0.687", "C 3.303 -2.460 1.115", "O 0.076 -1.530 1.534", "O 2.606 0.609 -0.499", "F 1.065 -1.636 -1.025", "F 2.081 0.289 2.326", "O -1.111 -0.081 3.339", "O 1.459 1.634 -2.741", "O -0.621 -0.021 -2.225", "H -3.614 0.994 -2.421", "H -2.540 2.441 -2.323", "H -3.938 2.276 -1.185", "H -1.938 -1.820 -0.843", "H -1.727 0.391 2.703", "H 4.157 -2.038 1.662", "H 2.784 -3.208 1.729", "H 3.632 -2.903 0.165", "H -0.701 -1.559 0.879", "H 2.977 1.324 0.043", "H 0.478 1.597 -0.329", "H -3.592 0.814 1.588", "H -0.558 0.615 3.724", "H 1.964 1.396 -3.533", "H 1.966 1.250 -1.979", "H -0.277 -0.961 2.300", "H 0.027 0.669 -2.531", "H -0.025 -0.723 -1.861"], "the products' complex": ["C -4.084 1.137 -1.515", "Sn -2.398 0.563 -0.355", "O -1.875 -1.354 -0.164", "O -2.967 0.547 1.636", "O -0.996 1.985 0.092", "Sn 2.216 -0.472 0.102", "C 3.148 -1.567 1.671", "O 0.889 0.721 1.336", "O 1.440 0.323 -1.601", "F 0.746 -1.902 -0.222", "F 3.521 1.118 0.041", "O -0.839 -0.372 3.006", "O -1.074 0.382 -2.323", "O 3.549 -1.624 -1.451", "H -4.452 0.250 -2.049", "H -3.763 1.908 -2.228", "H -4.855 1.528 -0.838", "H -0.904 -1.505 -0.227", "H -3.264 1.417 1.944", "H 3.275 -2.607 1.342", "H 4.121 -1.109 1.895", "H 2.489 -1.520 2.549", "H 0.323 0.222 2.004", "H -0.096 0.359 -2.067", "H -0.626 2.380 -0.713", "H 1.888 1.161 -1.799", "H -1.667 -0.046 2.548", "H -0.886 -1.339 2.949", "H -1.173 1.140 -2.922", "H 0.213 1.278 0.819", "H 4.451 -1.832 -1.154", "H 3.648 -1.170 -2.305"], "saddle 4": ["C 2.177 -1.706 -2.359", "Sn 1.465 -0.560 -0.727", "O 1.593 -2.170 0.829", "O 2.663 0.572 0.430", "O -0.438 -0.513 -0.171", "Sn -1.756 0.977 -0.061", "C -3.717 0.318 0.404", "O -1.418 1.892 -1.835", "O -0.857 2.390 1.047", "F -0.798 0.448 2.998", "F 0.643 -1.346 2.999", "O -1.657 -2.882 0.354", "O 1.637 3.092 0.105", "O 1.192 1.354 -1.893", "H 1.364 -1.776 -3.094", "H 2.459 -2.698 -1.984", "H 3.042 -1.179 -2.783", "H 1.220 -1.862 1.726", "H 2.891 0.114 1.254", "H -4.393 1.180 0.328", "H -3.980 -0.462 -0.323", "H -3.695 -0.084 1.425", "H -2.042 1.619 -2.528", "H -0.689 1.976 1.918", "H -2.597 -2.665 0.275", "H 2.485 -2.519 0.995", "H -0.125 -0.385 2.984", "H -1.191 -2.029 0.164", "H 0.728 2.934 0.463", "H 2.146 2.326 0.455", "H 0.227 1.519 -2.099", "H 1.421 2.124 -1.293"], "intermediate 3": ["C 2.830 -0.924 -2.284", "Sn 1.102 -0.174 -1.314", "O 0.403 -2.252 -0.754", "O -0.699 0.170 -2.165", "O 0.960 0.374 0.578", "Sn -0.684 0.753 1.631", "C -0.833 2.438 2.913", "O -2.228 -0.509 1.265", "O 1.557 1.959 -1.779", "F 0.026 3.617 -0.845", "F -0.039 -0.632 3.055", "O -1.547 1.809 -0.161", "O 0.863 -2.816 1.811", "O -2.228 -1.934 -0.996", "H 3.441 -1.430 -1.525", "H 3.371 -0.083 -2.734", "H 2.494 -1.638 -3.048", "H -0.589 -2.316 -0.836", "H 0.610 -2.473 0.203", "H -0.914 3.339 2.291", "H -1.730 2.310 3.534", "H 0.068 2.472 3.540", "H -2.325 -1.415 -0.149", "H 1.689 2.152 -2.721", "H 0.908 2.689 -1.398", "H -1.300 -0.595 -2.073", "H -0.960 2.615 -0.396", "H -1.442 1.224 -0.959", "H 1.807 -2.914 2.007", "H -2.910 -2.621 -0.985", "H -2.273 -1.173 1.972", "H 0.573 -2.021 2.321"], "saddle 5": ["C 3.106 -1.749 -1.874", "Sn 1.330 -0.905 -1.083", "O 0.436 -2.973 -0.770", "O -0.394 -0.516 -2.066", "O 1.042 -0.458 0.813", "Sn -0.401 0.456 1.823", "C -1.021 2.330 2.612", "O -1.751 -1.043 2.152", "O 1.854 1.199 -1.439", "F 1.002 2.602 0.315", "F 0.615 -0.080 3.542", "O -1.668 0.716 -0.072", "O -1.257 3.286 -0.743", "O -1.947 -2.869 0.251", "H 3.408 -2.574 -1.216", "H 3.873 -0.965 -1.910", "H 2.874 -2.121 -2.881", "H -0.497 -2.958 -0.363", "H 0.975 -3.561 -0.216", "H -1.555 2.892 1.838", "H -1.680 2.100 3.461", "H -0.130 2.873 2.950", "H -2.571 -2.528 -0.408", "H 1.568 1.558 -2.295", "H 1.481 1.847 -0.673", "H -0.808 -1.320 -2.419", "H -1.639 1.669 -0.367", "H -1.323 0.202 -0.856", "H -0.345 3.138 -0.365", "H -1.903 -2.165 0.966", "H -1.547 -1.496 2.986", "H -1.126 3.411 -1.694"], "intermediate 4": ["C 3.205 -0.198 -1.988", "Sn 1.344 -0.275 -0.978", "O 1.738 -2.231 0.050", "O -0.264 -1.241 -1.698", "O 1.049 0.524 0.802", "Sn -0.519 1.492 1.550", "C -0.371 2.707 3.286", "O -2.205 1.210 0.458", "O 0.564 1.659 -1.919", "F -0.127 3.038 0.161", "F -1.042 -0.252 2.599", "O -1.992 0.905 -2.194", "O -0.140 -2.630 1.786", "O -1.751 -3.068 -0.382", "H 3.625 0.804 -1.832", "H 3.013 -0.377 -3.054", "H 3.860 -0.973 -1.570", "H 2.619 -2.295 0.453", "H 1.057 -2.398 0.794", "H -0.207 3.747 2.978", "H -1.307 2.607 3.851", "H 0.475 2.338 3.881", "H -2.708 0.466 0.825", "H -0.352 1.507 -2.270", "H 0.405 2.311 -1.177", "H -0.951 -0.615 -2.014", "H -2.176 1.062 -1.226", "H -2.783 1.171 -2.686", "H -0.448 -1.750 2.116", "H -1.612 -3.930 -0.804", "H -1.189 -2.431 -0.900", "H -0.809 -2.883 1.104"], "saddle 6": ["C 2.122 -1.313 -2.778", "Sn 0.544 -1.023 -1.384", "O 0.882 -2.445 0.082", "O -1.342 -1.707 -1.561", "O 0.541 0.528 -0.111", "Sn -1.027 1.589 0.583", "C -0.602 3.202 1.894", "O -2.825 0.987 -0.064", "O -0.200 0.751 -2.885", "F -0.955 2.649 -1.228", "F -1.199 0.139 2.145", "O -2.588 -1.915 0.911", "O 2.338 0.364 1.606", "O 0.936 -1.407 2.483", "H 2.738 -0.404 -2.778", "H 1.676 -1.477 -3.768", "H 2.706 -2.186 -2.458", "H 1.680 -2.965 -0.103", "H 0.900 -1.907 1.601", "H -0.615 4.138 1.322", "H -1.362 3.212 2.686", "H 0.394 3.019 2.320", "H -3.052 0.116 0.308", "H -0.898 0.516 -3.517", "H -0.544 1.523 -2.361", "H -1.898 -1.102 -2.078", "H -2.130 -1.900 0.038", "H -2.058 -1.312 1.468", "H 2.343 1.155 2.172", "H 1.765 -0.463 2.137", "H 0.087 -0.897 2.490", "H 1.642 0.534 0.828"]}, "run_times": ["search by a learned potential (OrbMol-v2) plus a model of solvation (32 atoms): 538 s on 32 vCPUs (AMD EPYC).", "convergence of saddles, with the descents to their ends, by B3LYP-D4 in C-PCM water, in PySCF, 15 runs (32 atoms): 559 to 1,246 s each on 16 vCPUs (AMD EPYC, Intel Xeon).", "relaxation of the lowest candidates by B3LYP-D4 in C-PCM water, in PySCF, 11 runs (32 atoms): 118 to 1,481 s each on 16 vCPUs (AMD EPYC, Intel Xeon).", "search by a learned potential (OrbMol-v2) plus a model of solvation, 7 runs (11 to 32 atoms): 76 to 2,882 s each on 16 vCPUs (AMD EPYC).", "vibrations by B3LYP-D4 in C-PCM water, in PySCF, 14 runs (32 atoms): 819 to 1,542 s each on 32 vCPUs (AMD EPYC, Intel Xeon).", "def2-TZVPD single points in PySCF, in four functionals in SMD water, and in ωB97M-V also in C-PCM and a vacuum, 21 runs (32 atoms): 898 to 1,466 s each on 8 vCPUs (AMD EPYC, Intel Xeon).", "relaxation of the lowest candidates by B3LYP-D4 in C-PCM water, in PySCF (19 atoms): 281 s on 8 vCPUs (AMD EPYC).", "vibrations by B3LYP-D4 in C-PCM water, in PySCF (19 atoms): 412 s on 16 vCPUs (Intel Xeon).", "relaxation of the lowest candidates by B3LYP-D4 in C-PCM water, in PySCF, 5 runs (2 to 13 atoms): 12 to 132 s each on 4 vCPUs (AMD EPYC).", "vibrations by B3LYP-D4 in C-PCM water, in PySCF, 5 runs (2 to 13 atoms): 7 to 180 s each on 4 vCPUs (AMD EPYC, Intel Xeon).", "def2-TZVPD single points in PySCF, in four functionals in SMD water, and in ωB97M-V also in C-PCM and a vacuum, 6 runs (2 to 19 atoms): 11 to 623 s each on 4 vCPUs (AMD EPYC, Intel Xeon).", "search by a learned potential (OrbMol-v2) plus a model of solvation, 2 runs (2 to 10 atoms): 11 to 153 s each on 4 vCPUs (AMD EPYC)."]}